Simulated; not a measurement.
{"formula": "Pu2AsO2", "space_group": "P-3m1", "property": "orbital make-up of the electronic states", "method": {"name": "r²SCAN, with Löwdin's projections of the states", "program": "our DFT code", "known_error": "In our tests on 61 crystals, our DFT code and VASP agreed within 0.05 eV on a centre and 1 point on a share nine times in ten, but another choice of orbitals often changes a share by 10 to 60% of itself, and typically moves a centre by 0.1 eV, or by 0.3 for an early metal's d and 0.7 for a metal's p."}, "notes": ["Our DFT code projects the states on free atoms' orbitals, made orthogonal by Löwdin's method, and our own script averages over energy, so counts and shares are approximate.", "A shell's centre is the mean energy of the middle 80% of its filled states, over all its element's atoms, and its marks are the means around their 10% and 90% points. Its count includes its share of the bonds, so a formally empty shell has one too.", "What a shell has below the lowest energy that is counted, as in the 2s bands of N, O and F, is left out, so its count can be short.", "Energies are from the Fermi level, and states are counted down to −12 eV, or −17 for As 4s. A shell may have gaps between its marks, so its centre is a mean and needn't be a level. Weight in a distant band can pull a mark far out, and the centre too.", "In reality the 5f states of Pu are much changed by spin–orbit coupling and by correlation, which are left out, so their figures are only a rough guide.", "Densities of states are of both spins, and are converged to about 5%, except beside narrow peaks and in dips. Those at the Fermi level are averaged over about 0.1 eV, so beside a steep edge they take in its tail.", "The rest of the states lies in shells that aren't named, such as most elements' outer s, or in no orbital, as between the atoms. Most metals' empty p shells aren't projected on, so their neighbours' counts and shares take in part of that weight.", "The d shell of Pu is wide enough to take in part of the neighbours' states, so its weight in the filled states and at the Fermi level can be too high.", "The remaining notes are on the crystal's structure and ground state.", "A partly filled 5f shell has several states in r²SCAN, and a calculation can end in one that is up to 0.1 eV per atom above the lowest, with another gap and another ranking of the magnetic orders. In our tests, r²SCAN's volumes for metals with moments on plutonium ran from 6% too small to 10% too large.", "The ground state's moments on plutonium are the spins alone, without the orbital moments that spin–orbit coupling brings. The real moments on plutonium, and their order, may be quite different, and in many such metals they vanish.", "DFT can miss strong correlation in the 5f bands of plutonium, so the real states at the Fermi level may be quite different.", "Without a U, r²SCAN can turn an insulating oxide or halide with moments into a metal.", "r²SCAN can give a metal moments that are too large, or that the real one lacks, and can choose the wrong order."], "caution": "The crystal's structure or ground state is in some doubt; see the notes after the results.", "values": {"filled_shells": {"Pu 6d": {"electrons_per_atom": 1.7, "centre_eV": -4.26, "lower_mark_eV": -8.7, "upper_mark_eV": -1.2}, "Pu 5f": {"electrons_per_atom": 5.1, "centre_eV": -1.46, "lower_mark_eV": -3.2, "upper_mark_eV": -0.5}, "As 4s": {"electrons_per_atom": 1.4, "centre_eV": -10.13, "lower_mark_eV": -10.5, "upper_mark_eV": -8.7}, "As 4p": {"electrons_per_atom": 3.5, "centre_eV": -1.91, "lower_mark_eV": -3.3, "upper_mark_eV": -0.7}, "O 2p": {"electrons_per_atom": 4.7, "centre_eV": -4.81, "lower_mark_eV": -5.7, "upper_mark_eV": -3.2}}, "states_at_the_fermi_level_per_eV_per_atom": 0.84, "mean_states_per_eV_per_atom_in_ranges_from_the_fermi_level": {"−1.5 to 0 eV": 1.0, "−0.3 to 0 eV": 0.55, "0 to 0.3 eV": 0.99, "0 to 1.5 eV": 0.74}, "shares_at_the_fermi_level_percent": {"Pu 5f": 91, "Pu 6d": 4, "As 4p": 2, "O 2p": 2, "the rest": 1}, "states_at_the_fermi_level_per_eV_per_atom_of_its_element": {"Pu 6d": 0.079, "Pu 5f": 1.92, "As 4s": 0.009, "As 4p": 0.1, "O 2p": 0.034}}, "structure": {"cell": {"a": 3.902, "c": 6.874}, "sites": [["Pu", "2d", "1/3", "2/3", 0.2803], ["As", "1a", 0, 0, 0], ["O", "2d", "1/3", "2/3", 0.6206]], "relaxed_in": "r²SCAN", "starting_structure": "a guess, made by putting other elements into another crystal's structure, and relaxing or resizing it with learned potentials"}, "ground_state": {"method": "r²SCAN", "program": "our DFT code", "energy_above_hull_meV_per_atom": 5, "magnetic_order": "antiferromagnetic"}, "notes_on_the_results": {"notes": ["Within 1.5 eV of the Fermi level the density of states, per eV and atom and averaged over about 0.1 eV, is highest (1.78) at −1.30 eV. It stays above half of that from −2.53 to −0.88 eV, which reaches beyond those 1.5 eV. Within 1.5 eV of the Fermi level it is lowest (0.12) at +1.10 eV.", "The remaining notes are on the crystal's structure and ground state.", "In its magnetic order, a distortion strains the crystal by up to 0.7% and shifts atoms by up to 0.03 Å, which is averaged out in the structure that is given.", "Spin–orbit coupling takes the ground state's density of states at the Fermi level from 0.84 to 1.17 per eV per atom. So large a change may come from a sharp peak, and is then unreliable."]}, "run_times": {"this_property": ["Our DFT code, r²SCAN single point with density of states, with its SCF unconverged (20 atoms, 10×10×10 k-mesh, 18×18×18 k-mesh for the density of states, spin-polarised): 11 min on 16 vCPUs (AMD EPYC).", "Our DFT code, r²SCAN single point with density of states (20 atoms, 10×10×10 k-mesh, 18×18×18 k-mesh for the density of states, spin-polarised): 48 min on 32 vCPUs (Intel Xeon).", "Together these used 28 vCPU-hours."]}}